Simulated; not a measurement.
{"formula": "AuInSb", "space_group": "P3m1", "property": "optical response and colour of a metal", "method": {"name": "r²SCAN+rVV10", "program": "dft", "known_error": "In our tests on 21 metals, its reflectance near 633 nm missed the measured one by 4 percentage points in the median, but by 19 to 28 in copper, TiN and AuAl₂, and in an earlier test by 38 in VN."}, "notes": ["The spectrum is that of independent particles, without local fields or spin–orbit coupling. The free electrons' damping isn't calculated, but taken as 0.1 eV. The transitions between bands are smeared by 0.1 eV, and their lifetimes, which would smooth peaks and dips, are left out.", "A reflectance is a flat surface's at normal incidence, and the colour is that of its mirror reflection in daylight. They and ε are means over polarisations. The film is free-standing and has that mean ε, and the sunlight is AM1.5G. The sphere is far smaller than the wavelength, and a value for a range is a mean over photon energy.", "r²SCAN+rVV10 puts the filled d bands of Au too high, so any transitions from them begin too low, in a true metal by some tenths of an eV.", "The lowest plasmon is taken as the first energy at which ε₁ rises through zero with an ε₂ under 2, or under 5 if that zero is sharp. The strongest peak of energy loss can lie far higher. Over 8 eV ε₁ often grazes zero, so the plasmon can be many eV wide, and another zero could have counted. Its energy hasn't been tested against measurement."], "caution": "The crystal's structure or ground state is in some doubt; see the notes after the results.", "values": {"unscreened_plasma_energy_of_free_electrons_eV": 8.33, "least_unscreened_plasma_energy_over_polarisations_eV": 7.87, "polarisation_of_plasmon_and_onset": "none, as they are those of the mean ε", "lowest_plasmon_eV": 10.56, "interband_onset_eV": null, "reflectance_percent": {"450 nm": 81, "550 nm": 78, "633 nm": 78, "650 nm": 78}, "permittivity_at_633_nm": {"ε1": -26, "ε2": 27}, "interband_ε2": {"0.5 eV": 50, "0.75 eV": 43, "1 eV": 38, "1.25 eV": 39, "1.5 eV": 37, "2 eV": 24, "3 eV": 7.7, "5 eV": 2.4}, "plasmonic_quality_−ε1/ε2_at_633_nm": 0.99, "colour_CIELAB": {"L*": 91, "a*": 0, "b*": -2, "C*": 2}, "sunlight_absorbed_by_an_opaque_piece_percent": 19, "daylight_through_a_10_nm_film_percent": 14, "width_of_hyperbolic_range_eV": 0.0, "absorption_of_a_small_sphere_in_water_um2_per_um3": {"400 to 700 nm": 7.6, "700 to 1350 nm": 2.4}, "mean_interband_ε2_from_800_to_2500_nm": 41}, "structure": {"cell": {"a": 4.078, "c": 5.049}, "sites": [["Au", "1a", 0, 0, 0], ["In", "1b", "1/3", "2/3", 0.3013], ["Sb", "1c", "2/3", "1/3", 0.7083]], "relaxed_in": "r²SCAN+rVV10", "starting_structure": "a calculated one from the Alexandria database"}, "ground_state": {"method": "r²SCAN+rVV10", "program": "dft", "energy_above_hull_meV_per_atom": 104, "magnetic_order": "none"}, "notes_on_the_results": {"notes": ["The free electrons' plasma energy is 8.33 eV (8.5 across c and 7.9 along c). With the transitions between bands, the lowest plasmon lies at 10.56 eV, where the mean ε₁ rises through zero and ε₂, with the free electrons' part, is 1.1.", "Up to 8 eV, the mean ε₂ of the transitions between bands has a local peak of 3.4 at 6.6 eV. It is already over 1 at 0.3 eV, the lowest energy that is looked at, so no onset is given. A clear window, in which it stays under 1 just above the plasmon, is looked for only where the plasmon lies under 5 eV.", "The absorption of a small sphere of it in water has no strong, clear peak between 0.5 and 5 eV, but rises to 220 μm² per μm³ by 5 eV. The sphere's plasmon needs ε₁ near −3.5 and a small ε₂.", "The remaining notes are on the crystal's structure and ground state.", "Another structure of this formula, one built by analogy with a form of AuTlSb, in space group Pna2_1, lies 65 meV per atom below the crystal."]}, "run_times": {"this_property": ["r²SCAN+rVV10 single point with independent-particle optics (3 atoms, 972 k-points, 46 bands, k·p interpolation between the k-points): 64 s on 4 vCPUs (Intel Xeon)."]}}